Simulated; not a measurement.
{"material": "amorphous Bi₅₆Ta₄₄ oxide", "family": "optical oxide films and glasses", "design": {"base": "Bi", "second": "Ta", "second_percent": 44, "third": null, "third_percent": 0, "fourth": null, "fourth_percent": 0}, "nominal_atomic_percent": {"Bi": 19.05, "O": 65.99, "Ta": 14.97}, "method": "One cell of this glass, which learned potentials quenched from the melt and DFT then relaxed. One cell's values scatter about the glass's. Springs kept the hot anions from pairing. So fast a quench leaves more disorder than a real glass has, and the composition may really crystallise or unmix. VASP then calculated the cells in r²SCAN+rVV10 at one k-point, without spin. A cell counts as relaxed if no force is over 0.15 eV/Å. A learned potential proposes how the ions follow a strain or a field, and directions in which it slides are pinned. That can leave one cell's modulus a fifth too high. The moduli are Voigt's averages, an upper bound. Neighbours are counted within 1.32 times the cation's usual distance to its three nearest anions, and their means are over the cations. The mean bond length averages each kind of bond's median. The formation energy is from the elements' crystals and molecules, whose runs had their own cutoff and k-meshes, with no correction. The electrons' responses are plain r²SCAN's. The spectrum is of independent electrons on a finer mesh, with the empty bands raised by HSE06's shift. Tauc's line is fitted where α is 30,000 to 200,000 per cm, and no gap is given where it ends well below the cells' lowest transitions. The index is at 633 nm, from ε∞ in a finite field, with that spectrum's dispersion.", "check_against_measurements": {"summary": "Against measurements on dense films and bulk glasses of oxides and oxynitrides, this method's mean error, and its root-mean-square error in a change, were: density 1% low and 5% (45 cases); Young's modulus 18% low and 21% (29 cases); index 1% high and 3% (34 cases); dielectric constant κ 3% low and 37% (76 cases); Tauc gap 13% low and 23% (31 cases, and 1 with no value). Over amorphous materials of all sorts, they were 1% high and 2% for 50 bond lengths, and 1% high and 13% for 53 coordination numbers. No formation energy or thermal conductivity was compared.", "properties": {"density": {"bar": "met", "least_change_taken_as_resolved": "12%"}, "Young's modulus": {"bar": "missed, with an error in a change of 21% (23% among films), against a bar of 11% and 64% for predicting no change", "least_change_taken_as_resolved": "26%"}, "refractive index": {"bar": "missed, with an error in a change of 4.1% among films, against a bar of 3.5% and 19% for predicting no change", "least_change_taken_as_resolved": "7%"}, "dielectric constant κ": {"bar": "missed, with an error in a change of 37% (45% among films), against a bar of 15% and 90% for predicting no change", "least_change_taken_as_resolved": "57%"}, "Tauc gap": {"bar": "missed, with an error in a change of 23%, against a bar of 9% and 39% for predicting no change", "least_change_taken_as_resolved": "26%"}, "mean bond length": {"bar": "missed, with an error in a change of 2.7% among films, against a bar of 2% and 22% for predicting no change", "least_change_taken_as_resolved": "4%"}, "mean coordination number": {"bar": "missed, with an error in a change of 13% (15% among films), against a bar of 10% and 69% for predicting no change", "least_change_taken_as_resolved": "17%"}}}, "atoms_in_the_cell": {"Bi": 19, "O": 66, "Ta": 15}, "density_g_per_cm3": 8.429, "youngs_modulus_gpa": 80.856, "mean_coordination": 5.794, "mean_bond_length_angstrom": 2.18, "formation_energy_ev_per_atom": -2.268, "bulk_modulus_gpa": 62.767, "shear_modulus_gpa": 31.454, "hse06_gap_between_levels_at_gamma_ev": 3.962, "failures": ["It gave no response to a field. The electrons didn't reach self-consistency."], "structure_from_the_learned_potential": {"cubic_cell_side_angstrom": 11.619, "positions_angstrom": {"Bi": [[6.719, 10.907, 6.492], [10.941, 3.2, 3.96], [7.053, 7.996, 8.643], [1.142, 7.358, 4.089], [8.402, 0.872, 3.469], [4.077, 10.184, 3.509], [11.191, 2.712, 0.184], [1.971, 5.515, 10.089], [0.671, 11.077, 2.83], [4.628, 3.818, 4.225], [3.738, 10.049, 7.581], [5.552, 1.261, 9.785], [5.169, 4.597, 7.933], [6.747, 7.969, 2.699], [11.156, 9.2, 10.638], [10.458, 6.361, 1.377], [5.242, 1.11, 1.616], [10.611, 6.18, 7.612], [7.466, 3.639, 1.467]], "O": [[9.766, 2.19, 2.51], [8.814, 5.094, 6.122], [1.018, 9.791, 0.554], [5.028, 8.193, 4.022], [10.141, 11.472, 8.249], [8.984, 2.541, 5.149], [1.281, 7.345, 11.026], [3.651, 4.534, 0.336], [2.176, 11.123, 4.556], [11.565, 9.118, 3.86], [2.419, 0.274, 7.301], [3.679, 6.975, 0.752], [5.851, 11.268, 11.18], [3.439, 9.526, 11.421], [9.462, 3.437, 8.187], [4.841, 5.6, 9.838], [9.616, 8.209, 5.728], [5.301, 8.908, 9.478], [5.464, 11.362, 8.16], [9.981, 10.903, 2.909], [9.951, 10.94, 11.323], [11.241, 1.673, 9.382], [5.954, 2.437, 0.188], [10.032, 7.992, 0.266], [2.547, 8.847, 2.732], [4.456, 5.566, 5.447], [8.052, 1.509, 7.434], [0.525, 3.465, 2.114], [7.155, 6.861, 4.695], [5.484, 9.557, 1.69], [0.544, 1.409, 4.158], [7.083, 4.999, 11.045], [3.581, 0.881, 10.716], [4.621, 10.704, 5.754], [0.267, 10.309, 7.134], [7.88, 0.469, 9.799], [3.173, 2.453, 5.27], [10.984, 6.129, 4.451], [6.198, 8.788, 6.78], [6.016, 6.41, 7.386], [9.838, 4.842, 11.328], [7.726, 0.406, 1.402], [3.507, 2.446, 2.177], [9.517, 10.697, 5.521], [5.921, 5.073, 1.789], [1.347, 11.092, 9.723], [6.302, 3.459, 5.988], [8.248, 9.797, 7.903], [3.599, 8.011, 6.404], [7.508, 9.385, 11.249], [5.987, 7.469, 0.059], [8.97, 6.052, 8.936], [8.839, 2.62, 10.492], [2.795, 4.913, 3.101], [0.99, 1.068, 0.475], [7.652, 9.644, 3.741], [0.302, 5.339, 8.947], [7.064, 3.94, 8.514], [0.495, 1.645, 6.771], [1.227, 4.109, 11.5], [0.931, 7.054, 1.976], [2.929, 11.366, 1.695], [9.264, 7.664, 3.078], [10.541, 8.236, 8.27], [8.774, 4.954, 3.23], [6.518, 2.352, 2.984]], "Ta": [[5.416, 9.315, 11.365], [9.32, 1.59, 8.916], [0.525, 0.289, 8.198], [2.436, 3.857, 1.654], [5.167, 7.306, 5.763], [2.276, 8.166, 0.895], [8.987, 6.213, 4.543], [1.925, 1.119, 5.564], [5.196, 5.725, 0.074], [10.002, 9.692, 7.133], [2.269, 11.451, 11.533], [8.533, 4.52, 9.94], [9.548, 9.407, 4.045], [8.071, 3.308, 6.598], [8.122, 11.121, 11.421]]}}, "structure_relaxed_by_dft": {"cubic_cell_side_angstrom": 11.51, "positions_angstrom": {"Bi": [[6.713, 10.747, 6.433], [10.772, 3.242, 3.955], [7.01, 7.869, 8.676], [1.276, 7.154, 4.025], [8.274, 0.832, 3.414], [4.069, 10.086, 3.515], [11.018, 2.657, 0.212], [1.966, 5.359, 9.969], [0.706, 11.099, 2.728], [4.583, 3.821, 4.152], [3.699, 9.9, 7.558], [5.453, 1.301, 9.652], [5.067, 4.454, 7.778], [6.709, 7.894, 2.673], [10.989, 9.125, 10.503], [10.37, 6.272, 1.385], [5.124, 1.114, 1.516], [10.591, 5.993, 7.554], [7.422, 3.616, 1.481]], "O": [[9.657, 2.17, 2.434], [8.788, 4.996, 6.078], [0.949, 9.651, 0.612], [4.969, 8.062, 4.008], [10.075, 11.308, 8.168], [8.827, 2.484, 5.036], [1.319, 7.259, 10.853], [3.363, 5.141, 0.574], [2.19, 10.994, 4.571], [11.47, 8.887, 3.721], [2.434, 0.373, 7.279], [3.986, 7.485, 0.36], [5.656, 11.177, 11.066], [3.296, 9.686, 11.267], [9.394, 3.352, 8.091], [4.698, 5.379, 9.791], [9.547, 8.031, 5.667], [5.092, 8.72, 9.359], [5.443, 11.19, 8.104], [9.861, 10.788, 2.782], [9.737, 10.885, 11.122], [11.158, 1.648, 9.295], [5.888, 2.471, 0.114], [9.872, 7.91, 0.232], [2.599, 8.677, 2.67], [4.396, 5.464, 5.562], [8.015, 1.41, 7.292], [0.36, 3.712, 2.089], [7.069, 6.717, 4.692], [5.487, 9.496, 1.647], [0.684, 1.517, 4.006], [6.996, 4.912, 10.909], [3.464, 1.151, 10.782], [4.613, 10.574, 5.711], [0.35, 10.166, 7.1], [7.676, 0.528, 9.646], [3.266, 2.426, 5.245], [10.932, 5.977, 4.372], [6.192, 8.639, 6.75], [5.995, 6.28, 7.398], [9.702, 4.785, 11.299], [7.507, 0.385, 1.379], [3.422, 2.661, 2.069], [9.565, 10.548, 5.449], [5.816, 5.051, 1.767], [1.372, 11.051, 9.673], [6.205, 3.409, 5.939], [8.25, 9.621, 7.862], [3.57, 7.94, 6.368], [7.325, 9.323, 10.922], [6.257, 7.34, 11.484], [8.854, 5.962, 8.799], [8.809, 2.554, 10.42], [2.609, 4.939, 3.358], [0.774, 0.899, 0.668], [7.602, 9.537, 3.756], [0.117, 5.07, 9.079], [6.99, 3.766, 8.44], [0.435, 1.615, 6.623], [1.342, 3.863, 11.36], [1.099, 6.811, 1.87], [2.846, 11.323, 1.767], [9.149, 7.551, 3.023], [10.575, 8.066, 8.2], [8.734, 4.879, 3.194], [6.426, 2.331, 2.965]], "Ta": [[5.25, 9.087, 11.257], [9.24, 1.511, 8.817], [0.559, 0.312, 8.091], [2.291, 4.063, 1.73], [5.168, 7.215, 5.761], [2.213, 8.16, 0.821], [8.927, 6.167, 4.536], [1.957, 1.132, 5.482], [5.187, 5.766, 0.051], [9.981, 9.514, 7.057], [2.248, 11.429, 11.419], [8.454, 4.434, 9.842], [9.565, 9.304, 3.941], [7.982, 3.232, 6.537], [7.9, 11.038, 11.254]]}}, "run_times": ["melt and quench on the learned potential PET-MAD-S 1.6 (with VASP's single points, to correct its pressure), 6 runs (100 atoms): 6,060 to 10,302 s each on 4 vCPUs (AMD EPYC).", "r²SCAN+rVV10 relaxation in VASP, 6 runs (100 atoms): 539 to 1,971 s each on 16 vCPUs (AMD EPYC, Intel Xeon).", "r²SCAN response to a field in VASP, 3 runs (100 atoms): 2,204 to 5,669 s each on 16 vCPUs (AMD EPYC).", "r²SCAN response to a field in VASP (again, by damped steps, as the Born charges had missed their sum rule), 2 runs (100 atoms): 3,600 to 5,499 s each on 16 vCPUs (AMD EPYC).", "r²SCAN+rVV10 force constants in VASP (100 atoms): 982 s on 16 vCPUs (AMD EPYC).", "r²SCAN+rVV10 elastic constants in VASP, 6 runs (100 atoms): 916 to 1,858 s each on 16 vCPUs (AMD EPYC).", "HSE06 levels in VASP, 4 runs (100 atoms): 256 to 411 s each on 16 vCPUs (AMD EPYC, Intel Xeon).", "r²SCAN optical spectrum in VASP, 4 runs (100 atoms): 617 to 999 s each on 16 vCPUs (AMD EPYC, Intel Xeon).", "r²SCAN response to a field in VASP, with no result: 7,235 s on 16 vCPUs (AMD EPYC).", "r²SCAN response to a field in VASP (again, by damped steps, as the Born charges had missed their sum rule), with no result: 3,715 s on 16 vCPUs (AMD EPYC)."]}